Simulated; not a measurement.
{"formula": "Rb2Pd3S4", "space_group": "Fddd", "property": "lattice thermal conductivity", "of": {"temperature_K": 600}, "method": {"name": "the phonons' Boltzmann equation with three-phonon, four-phonon and isotope scattering, and wave-like tunnelling between branches, on forces from r²SCAN", "program": "The DFT code, phono3py 4.13 and FourPhonon 1.3, with our own scripts for the force constants", "known_error": "In our tests near 300 K, some in PBEsol, crystals that were too anharmonic for this method or had imaginary modes came out at 0.3 to 4 times the measured value."}, "notes": ["The crystal is taken as perfectly ordered, and any mixing of its elements on one kind of site, as in a solid solution, would usually lower the conductivity, and greatly if their masses differ widely.", "An element's sites are numbered in the order in which the structure lists them.", "Wavevectors q are in the reciprocal axes of the conventional cell.", "The remaining notes are on the crystal's structure and ground state.", "The gap in r²SCAN is typically 20 to 30% too narrow, by our tests."], "caution": "Some of these results are doubtful; see the notes after them.", "structure": {"origin_choice": 2, "cell": {"a": 6.156, "b": 10.805, "c": 27.037}, "sites": [["Rb", "16g", 0.125, 0.125, 0.5459], ["Pd", "8a", 0.125, 0.125, 0.125], ["Pd", "16g", 0.125, 0.125, 0.3745], ["S", "32h", 0.1215, 0.2909, 0.0682]], "relaxed_in": "r²SCAN", "starting_structure": "a calculated one from the Materials Project"}, "values": {"conductivity_W_per_m_K": null}, "ground_state": {"method": "r²SCAN", "program": "dft", "energy_above_hull_meV_per_atom": 0, "magnetic_order": "none"}, "notes_on_the_results": {"notes": ["The conductivity isn't settled, since in displacements as large as thermal motion's at 600 K the cubic forces are 30.2% of the harmonic ones, and we trust force constants of the lattice at rest only up to 30%. Its phonons' widths are on average 5.3% of their frequencies. The fitted force constants give no imaginary phonon.", "The solution itself came to 0.93 W/(m K), as a mean over directions. That and the figures below may be far off, and count as no values. In our tests, crystals that were too anharmonic mostly came out at 0.4 to 0.9 times their measured conductivities, but CuI at 4 times. The force constants were fitted to the forces in 78 randomly displaced supercells, with Born charges found by perturbation theory with r²SCAN.", "By direction, the solution came to 1.32 W/(m K) along a, 1.29 along b and 0.19 along c.", "The heat capacity is 1.63 MJ/(m³ K). In displacements as large as classical thermal motion's, the cubic forces are 30% of the harmonic ones. The strongest bonds set that figure, which says little of a loosely held atom. Over all the modes, most of which carry little heat, the phonons' widths are on average 5.3% of their frequencies, and would be 2.2% without four-phonon scattering. Four-phonon collisions make 28% of the scattering of those that carry the heat.", "Half of the heat is carried by phonons below 92 cm⁻¹, and nine tenths below 159, in a spectrum that reaches 356 and whose widest gap runs from 193 to 237. Half is carried by free paths of over 3.4 nm, in modes that hold 7.2% of the heat capacity. Half is carried by phonons that are faster than 1.7 km/s, and half by those that live longer than 2.1 ps. These medians follow whichever modes still carry the heat, so more scattering can raise them. Those figures are of the mean over directions. In the worst one, half of the heat is carried by modes that hold 0.17% of the heat capacity, and the carriers' velocities have a median component that way of 1.2 km/s, and their lifetimes a median of 5.8 ps. In the best, those are 4.2%, 1.5 km/s and 2.1 ps.", "By frequency, in steps of 20 cm⁻¹ from zero, the shares of the heat are 7, 23, 8, 3, 16, 16, 13, 4 and 6%, with 4% above 180. By branch, counted from the lowest at each wavevector, the first 6 carry 9, 10, 5, 8, 4 and 1%, and the other 48 together 63%.", "These are the 8 modes with the largest shares of the heat on this mesh of 420 wavevectors, each with its number of equivalent wavevectors, its frequency, speed and lifetime, and their joint share: branch 4 at q = (1/7, 0, 1/3), ×4, 29 cm⁻¹, 3.3 km/s, 5.8 ps, 1.3%; branch 4 at q = (0, 1/5, 1/3), ×4, 23 cm⁻¹, 3.2 km/s, 7.1 ps, 1.2%; branch 4 at q = (1/7, 0, 0), ×2, 28 cm⁻¹, 3.5 km/s, 7.4 ps, 1.2%; branch 5 at q = (1/7, 1/5, 1/3), ×8, 36 cm⁻¹, 3.1 km/s, 2.9 ps, 1.0%; branch 4 at q = (1/7, 1/5, 0), ×4, 35 cm⁻¹, 3.0 km/s, 5.2 ps, 0.9%; branch 3 at q = (0, 0, 1/3), ×2, 10 cm⁻¹, 2.4 km/s, 22 ps, 0.7%; branch 3 at q = (0, 1/5, 0), ×2, 22 cm⁻¹, 3.5 km/s, 5.3 ps, 0.7%; branch 1 at q = (0, 1/5, 1/3), ×4, 11 cm⁻¹, 1.6 km/s, 12 ps, 0.5%. The modes nearest Γ also stand for the longer waves that the mesh misses, so their shares, and those of the lowest frequencies, depend on the mesh. The four-phonon rates are sampled at random, so the lifetime and share of a mode that is scattered mostly that way can be far off.", "It would be 46% higher without four-phonon scattering, 1% higher with one isotope of each element, and the same by relaxation times, which treat every collision as resisting the flow. Tunnelling between modes gives 15% of it, or 0.14 W/(m K), which is left out of the shares of the heat above. Our own correction for the longest sound waves, which phono3py's mesh samples poorly, gives 4% of the conductivity. In grains of 100 nm, whose walls scatter every phonon, it is 0.89 W/(m K), or 96% as much. That includes 0.14 W/(m K) of tunnelling, which was calculated again with the walls' scattering added to the modes' widths. Of the heat in those grains, tunnelling aside, half is carried below 95 cm⁻¹ and nine tenths below 160, and the lowest three branches carry 23%. With tunnelling, the conductivity within such a grain is 1.27 W/(m K) along a, 1.23 along b and 0.18 along c. Tunnelling isn't calculated again for the mean values without four-phonon scattering and with one isotope of each element, but is held at 0.14 W/(m K).", "By the fitted force constants, the lowest optical mode at Γ is 21 cm⁻¹, moving the atoms mostly along a, with 52% of its kinetic energy on Pd (34% on Pd2 and 17% on Pd1), 28% on Rb and 20% on S; and the lowest mode of the waves that double the cell, at the zone-boundary point q = (0, 0, 1), is 15 cm⁻¹, moving the atoms mostly along a, with 51% of its kinetic energy on Pd (34% on Pd2 and 17% on Pd1), 29% on Rb and 20% on S. Under 40 cm⁻¹ the fit can be off by tens of cm⁻¹, and can hide a weak instability. A mode can be low because its atoms are heavy, so these shares needn't show which atom is held most loosely.", "At 600 K its phonons are strongly damped. Heat then also shifts their frequencies, which is left out, and can change the value by a third or more.", "A separate calculation of its harmonic spectrum, by frozen waves, found no imaginary mode at its own wavevectors."]}, "run_times": {"this_property": ["Drawing of randomly displaced supercells: 1 s on 4 vCPUs (AMD EPYC).", "r²SCAN single point, 80 runs: from 10 s (54 atoms, 2×2×2 k-mesh) to 40 s (90 atoms, 8 k-points) on 16 vCPUs (AMD EPYC), summing to 28 min.", "r²SCAN single point, 2 runs (54 atoms, 3 k-points): 20 to 21 s each on 4 vCPUs (AMD EPYC).", "r²SCAN DFPT permittivity and Born charges with their ground state (18 atoms, 36 k-points, further k-points of its own for the field's response): 35 s on 16 vCPUs (AMD EPYC).", "phono3py and FourPhonon, phonon Boltzmann transport with three-phonon scattering and randomly sampled four-phonon processes, after a fit of force constants to given forces (18 atoms, 420 three-phonon q-points): 4.8 min on 16 vCPUs (AMD EPYC).", "Together these used 8.9 vCPU-hours."]}}